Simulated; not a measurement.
{"formula": "BaSrMgSi2O7", "space_group": "P2_1", "property": "point defect", "of": {"defect": "F on O's site", "site": ["O", "2a", 0.2397, 0.6911, 0.1273]}, "method": {"name": "HSE06 supercell at one k-point, with the atoms held where r²SCAN left them after a search in PBEsol, and corrected for its size", "program": "VASP 6.6.1, with our DFT code for the band gap and the permittivities, and pydefect 0.10.1 for the correction"}, "notes": ["Only the nearest neighbours are listed, so longer bonds may be left out.", "The remaining notes are on the crystal's structure and ground state.", "The gap in r²SCAN is typically 20 to 30% too narrow, by our tests."], "caution": "Some of these results are doubtful; see the notes after them.", "values": {"host_band_gap_eV": 6.3, "stable_charges": null, "transition_levels": [{"charges": "+1/-1", "above_valence_band_eV": null, "below_conduction_band_eV": null}]}, "structure": {"cell": {"a": 5.275, "b": 8.122, "c": 8.126, "beta": 90.91}, "sites": [["Ba", "2a", 0.0131, 0, 0.0881], ["Sr", "2a", 0.0042, 0.6662, 0.4162], ["Mg", "2a", 0.4979, 0.8335, 0.747], ["Si", "2a", 0.4446, 0.4708, 0.6016], ["Si", "2a", 0.4562, 0.1952, 0.8767], ["O", "2a", 0.2397, 0.6911, 0.1273], ["O", "2a", 0.2513, 0.9727, 0.4045], ["O", "2a", 0.2953, 0.4111, 0.4347], ["O", "2a", 0.3109, 0.0274, 0.8189], ["O", "2a", 0.3122, 0.642, 0.6613], ["O", "2a", 0.3357, 0.2551, 0.0503], ["O", "2a", 0.3492, 0.3333, 0.7404]], "relaxed_in": "r²SCAN", "starting_structure": "a calculated one from the Materials Project"}, "ground_state": {"method": "r²SCAN", "program": "our DFT code", "energy_above_hull_meV_per_atom": 1, "magnetic_order": "none"}, "notes_on_the_results": {"notes": ["Charges from +1 to −1 were calculated, in a supercell of 48 atoms whose images lie 9.6 Å apart. There, at one mean-value k-point, away from Γ, VASP relaxed 13 defect structures with PBEsol, and then, with r²SCAN, the best at each charge that the defect held. A relaxation stops, often at its first step in the second functional, once it is predicted to gain under 4 meV more in the first or 8 meV in the second, and that gain is counted. One that runs out of steps may have up to 50 meV left. The size correction (after Kumagai and Oba) uses a static permittivity of 7.1 to 8.4 by axis. Of three sites it is on the one that is lowest at a charge of +1, by 0.27 and 1.26 eV in PBEsol. Its other charges were started only there, and on another site its levels may differ. Of the seven sites that O has, only three were calculated.", "VASP then ran HSE06 on three of the defect's structures and on the perfect cell, with the atoms held. Those are the states that were stable in r²SCAN or might become so, and the hybrid hasn't tested any other charge. The valence-band top is the perfect cell's highest level, moved by r²SCAN's step from its k-point to the true top, and the gap of 6.3 eV is HSE06's by our DFT code.", "As the Fermi level rises through the gap, the defect's charge seems to go from +1 to −1. (+1/−1) isn't settled: at a charge of 0, the study in r²SCAN, with self-interaction taken out, traps its electron, and the hybrid binds it less than that study does, and by under 0.6 eV if at all, on a structure from that study. Whatever that state's energy, the charges +1 and −1 cross 5.31 eV above the valence-band top and 0.99 eV below the conduction-band bottom, so the donor level is at least that deep. The charge of −1 may not be stable at all, since the state at a charge of 0 may lie lower.", "Counting from the valence-band top, the study from r²SCAN's energies, in the same gap, has (+1/0) at 4.81 eV; (0/−1) unsettled at 5.68 eV. That study's energy at a charge of 0 isn't plain r²SCAN's, whose self-interaction tends to spread a carrier. The trapped electron's energy is taken from its orbital, as calculated in the same structure without that carrier. Not all of that study's levels are settled.", "At a charge of +1, it has 1 Si at 1.66 Å, where O had 1 Si at 1.61 Å. At a charge of −1, it has 1 Sr at 2.27 Å, 2 Ba at 2.58 to 2.62 Å, 2 O at 2.63 to 2.71 Å and 1 Si at 2.67 Å, where O had 1 Si at 1.61 Å and 1 Ba at 2.68 Å, and lies 0.9 Å off the site.", "With self-interaction taken out, the study in r²SCAN traps an electron 1.49 eV from the conduction-band bottom, at a charge of 0. Methods can differ by half an eV or more on such a carrier, even on one structure.", "These further numbers aren't settled. A state at a charge of 0 isn't counted, since a carrier is bound less than in r²SCAN with its self-interaction taken out. If it is counted, then by HSE06's own states, at +1, 0 and −1, the metastable (+1/0) lies 0.47 eV below the conduction-band bottom.", "HSE06 often makes so wide a gap too narrow, by a few tenths of an eV or, in the widest, by over 2 eV, so levels may lie further from one edge or both than is given, and one just inside the true gap may be missed."], "on_the_method": {"known_error": "Twenty donors' levels were 0.13 eV from measured ones on average, but the eight deeper than 0.1 eV were 0.3 off and the worst 1.2."}}, "run_times": {"this_property": ["Our DFT code, r²SCAN single point (24 atoms, 24 k-points): 21 s on 4 vCPUs (Intel Xeon).", "Our DFT code, HSE06 single point (24 atoms, 16 k-points): 82 s on 16 vCPUs (Intel Xeon).", "Our DFT code, r²SCAN single point with band energies (24 atoms, 54 k-points, bands at 4 k-points): 32 s on 4 vCPUs (Intel Xeon).", "Our DFT code, r²SCAN DFPT Γ-point phonons, permittivity and Born charges with their ground state (24 atoms, 24 k-points, further k-points of its own for the field's response): 59 s on 16 vCPUs (AMD EPYC).", "pydefect, finite-size charge corrections, 18 runs: 2 to 3 s each on 4 vCPUs, summing to 39 s.", "Its runs, timed or not, include those on the perfect crystal, and the semilocal search for the defect's structures."]}}